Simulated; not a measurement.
{"formula": "NiAuZn", "space_group": "P2_1/m", "property": "electric field gradients and quadrupole couplings", "method": {"name": "r²SCAN", "program": "our DFT code", "known_error": "These runs use's own PAW data, which differ from the ground state's."}, "notes": ["The gradients are for atoms at rest. Vzz is the tensor's principal value of largest size. A coupling is the size of eQVzz/h, for the isotope's tabulated quadrupole moment Q (Stone, IAEA, INDC(NDS)-0833, 2021).", "Spin–orbit coupling is left out, which can move the gradients at and beside Au. In our tests it moved some heavy elements' by next to nothing, and Bi's in Bi₂Se₃ by over half."], "caution": "Some of these results are doubtful; see the notes after them.", "structure": {"cell": {"a": 3.733, "b": 3.873, "c": 6.03, "beta": 107.82}, "sites": [["Ni", "2e", 0.2479, 0.25, 0.496], ["Au", "2e", 0.9082, 0.25, 0.8208], ["Zn", "2e", 0.6071, 0.25, 0.2115]], "relaxed_in": "r²SCAN", "starting_structure": "a calculated one from the Alexandria database"}, "values": {"sites": {"Ni": {"Vzz_1e21_V_per_m2": 1.4, "asymmetry": 0.18, "isotope": "61Ni", "quadrupole_coupling_size_MHz": 5.48, "highest_NQR_line_MHz": 2.75}, "Au": {"Vzz_1e21_V_per_m2": 8.87, "asymmetry": 0.4, "Vzz_axis": "along a", "isotope": "197Au", "quadrupole_coupling_size_MHz": 117, "highest_NQR_line_MHz": 60.2}, "Zn": {"Vzz_1e21_V_per_m2": 2.13, "asymmetry": 0.47, "isotope": "67Zn", "quadrupole_coupling_size_MHz": 6.28, "highest_NQR_line_MHz": 1.81}}}, "ground_state": {"method": "r²SCAN", "program": "our DFT code", "energy_above_hull_meV_per_atom": 36, "magnetic_order": "none"}, "notes_on_the_results": {"notes": ["By Löwdin's projections in our DFT code, Au's d orbitals hold 9.75 electrons, and dxy + dx²−y² − (dxz + dyz)/2 − dz² is −0.01, with z along the axis of Vzz. These counts move charge from anions to cations, so they compare only between sites with like neighbours, and to about 0.03 electron. A positive imbalance makes Vzz more positive, but uneven p orbitals, which aren't counted, often outweigh it.", "The gradient at Au is less sure than the known error says. Those of linear gold(I) were 11 to 38% too small, and those of square-planar gold(III) up to 1.9 mm/s off, most of all where the measured one is near zero.", "The gradient at Ni is less sure than the known error says. In our repeats of gradients over 0.3 × 10²¹ V/m² that passed our other checks, our DFT code's and VASP's sizes differed by over a quarter at 17 of 48 sites of Ni, against 4% of the sites of most other elements.", "At Ni and Zn, a coarser mesh of k-points may change the gradient by up to a quarter, or by 0.04 × 10²¹ V/m² where it is small.", "The remaining notes are on the crystal's structure and ground state.", "The crystal's structure is within 0.1 Å of space group Cmcm."]}, "run_times": {"this_property": ["Our DFT code, r²SCAN single point with electric field gradients (6 atoms, 4,500 k-points): 55 s on 16 vCPUs (Intel Xeon).", "Our DFT code, r²SCAN single point with electric field gradients on a coarser k-mesh as a check (6 atoms, 2,244 k-points): 82 s on 4 vCPUs (Intel Xeon).", "Our DFT code, r²SCAN single point (6 atoms, 1,078 k-points): 25 s on 4 vCPUs (AMD EPYC).", "Together these used 22 vCPU-minutes."]}}